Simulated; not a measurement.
{"formula": "LaPd5", "space_group": "P6/mmm", "property": "plasma frequency and Fermi velocity", "method": {"name": "r²SCAN", "program": "The DFT code and BoltzTraP2 26.3.1", "known_error": "In our tests on 28 metals, its plasma frequencies missed the measured ones by 13% in the median and were mostly too high, most of all in the magnets Fe and FeSn, at 1.7 and 2.6 times the measured."}, "notes": ["BoltzTraP2 interpolated the bands from 915 irreducible k-points. The sums over the Fermi surface are at 300 K, without spin–orbit coupling. The plasma frequency is Drude's, unscreened. All electrons are taken to have one mean free path λ, which isn't calculated. Correlations that make electrons heavier are left out."], "values": {"plasma_frequency_eV": 3.88, "rms_fermi_velocity_1e5_m_per_s": 3.11, "resistivity_times_mean_free_path_1e-16_ohm_m2": 12.1, "lowest_plasma_frequency_eV": 3.6, "highest_plasma_frequency_eV": 4.38, "resistivity_times_mean_free_path_along_best_axis_1e-16_ohm_m2": 8.56, "resistivity_times_mean_free_path_along_worst_axis_1e-16_ohm_m2": 15.3}, "structure": {"cell": {"a": 5.341, "c": 4.477}, "sites": [["La", "1a", 0, 0, 0], ["Pd", "2c", "1/3", "2/3", 0], ["Pd", "3g", 0.5, 0, 0.5]], "relaxed_in": "r²SCAN", "starting_structure": "a measured one from the Crystallography Open Database"}, "ground_state": {"method": "r²SCAN", "program": "dft", "energy_above_hull_meV_per_atom": 0, "magnetic_order": "none"}, "notes_on_the_results": {"notes": ["The plasma frequency is 3.60 eV in the ab plane and 4.38 along c, with a root mean square of 3.88.", "The resistivity times λ is 15.3 × 10⁻¹⁶ Ω m² in the ab plane and 8.56 along c, with a harmonic mean of 12.1."]}, "run_times": {"this_property": ["r²SCAN single point with band energies, 2 runs (6 atoms, 576 k-points): 6 s (bands at 72 k-points) and 12 s (bands at 152 k-points) on 4 vCPUs (AMD EPYC).", "r²SCAN single point with band energies, 5 runs (6 atoms, 576 k-points): from 5 s (bands at 320 k-points) to 33 s (bands at 915 k-points) on 16 vCPUs, summing to 58 s.", "BoltzTraP2, band interpolation and Boltzmann transport, 4 runs (6 atoms, 5 bands): from 6 s (72 irreducible k-points) to 11 s (915 irreducible k-points) on 4 vCPUs (Intel Xeon), summing to 32 s.", "Together these used 19 vCPU-minutes."]}}